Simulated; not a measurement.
{"formula": "Sr2Pd6Ge", "space_group": "P-3m1", "property": "band gap", "method": {"name": "HSE06, without phonons or spin–orbit coupling", "program": "dft", "known_error": "In our tests HSE06 closed several narrow gaps, of up to 0.3 eV, and an optical one of 0.75 eV. A zero can also be false where the real crystal has a lower symmetry."}, "structure": {"cell": {"a": 5.805, "c": 5.864}, "sites": [["Sr", "2d", "1/3", "2/3", 0.1748], ["Pd", "6i", 0.1698, 0.8302, 0.6906], ["Ge", "1a", 0, 0, 0]], "relaxed_in": "r²SCAN", "starting_structure": "a calculated one from the Alexandria database"}, "values": {"band_gap_eV": 0.0}, "ground_state": {"method": "r²SCAN", "program": "dft", "energy_above_hull_meV_per_atom": 51, "band_gap_eV": 0.0, "magnetic_order": "none"}, "notes_on_the_results": {"notes": ["The remaining notes are on the crystal's structure and ground state.", "The crystal lies 51 meV per atom above another structure of this formula, one built by analogy with a form of Ac₂Pd₆Ge, in space group Fm-3m."]}, "run_times": {"this_property": ["HSE06 single point with band energies (9 atoms, 5×5×5 k-mesh, bands at 7 k-points): 22 s on 16 vCPUs (AMD EPYC)."]}}